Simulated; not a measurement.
{"formula": "La3Ge5", "space_group": "Fdd2", "property": "electric field gradients and quadrupole couplings", "method": {"name": "r²SCAN", "program": "dft", "known_error": "In our tests on 74 crystals, 83 quadrupole couplings of various elements lay typically 10% from the measured ones, and within 25% four times in five, though small ones can be far off."}, "notes": ["The gradients are for atoms at rest. Vzz is the tensor's principal value of largest size. A coupling is the size of eQVzz/h, for the isotope's tabulated quadrupole moment Q (Stone, IAEA, INDC(NDS)-0833, 2021). A site's number counts its element's sites in the structure's order."], "caution": "Some of these results are doubtful; see the notes after them.", "structure": {"cell": {"a": 6.11, "b": 18.27, "c": 14.384}, "sites": [["La", "8a", 0, 0, 0], ["La", "16b", 0.0048, 0.168, 0.4949], ["Ge", "8a", 0, 0, 0.5672], ["Ge", "16b", 0.0212, 0.1619, 0.9145], ["Ge", "16b", 0.0215, 0.3257, 0.5867]], "relaxed_in": "r²SCAN", "starting_structure": "a calculated one from the Materials Project"}, "values": {"sites": {"La1": {"Vzz_1e21_V_per_m2": 2.67, "asymmetry": 0.73, "Vzz_axis": "at 82° to its shortest bond (to Ge)", "isotope": "139La", "quadrupole_coupling_size_MHz": 13.3, "highest_NQR_line_MHz": 2.69}, "La2": {"Vzz_1e21_V_per_m2": -2.39, "asymmetry": 0.66, "Vzz_axis": "at 84° to its shortest bond (to Ge)", "isotope": "139La", "quadrupole_coupling_size_MHz": 11.9, "highest_NQR_line_MHz": 2.43}, "Ge1": {"Vzz_1e21_V_per_m2": -11.8, "asymmetry": 0.49, "isotope": "73Ge", "quadrupole_coupling_size_MHz": 56.0, "highest_NQR_line_MHz": 9.15}, "Ge2": {"Vzz_1e21_V_per_m2": -10.6, "asymmetry": 0.35, "isotope": "73Ge", "quadrupole_coupling_size_MHz": 50.4, "highest_NQR_line_MHz": 8.31}, "Ge3": {"Vzz_1e21_V_per_m2": -14.9, "asymmetry": 0.26, "isotope": "73Ge", "quadrupole_coupling_size_MHz": 70.5, "highest_NQR_line_MHz": 11.7}}}, "ground_state": {"method": "r²SCAN", "program": "dft", "energy_above_hull_meV_per_atom": 0, "magnetic_order": "none"}, "notes_on_the_results": {"notes": ["At Ge1, Ge2 and Ge3, a coarser mesh of k-points may change the gradient by up to a quarter, or by 0.04 × 10²¹ V/m² where it is small."]}, "run_times": {"this_property": ["r²SCAN single point with electric field gradients, 2 runs (16 atoms): 34 s (256 k-points) and 58 s (648 k-points) on 16 vCPUs (AMD EPYC)."]}}